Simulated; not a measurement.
{"formula": "HfNi4Pt", "space_group": "F-43m", "property": "magnetic ground state among collinear orders", "method": {"name": "r²SCAN", "program": "dft", "known_error": "On metals of V to Ni other than oxides and halides in our tests, it told rightly whether a magnet has a net moment or is an antiferromagnet in 82 of 96, made strong magnets' net moments 14% too large on average, and gave moments to 13 of 22 that have no magnetic order. Its competing phases and elements may have used any of our builds. Put on one zero, their energies agreed within 0.13 meV per atom in nine of ten, but about one magnetic run in fifty ended in another state."}, "notes": ["The moments are spins alone, and a site's is that within a sphere whose radius is about 0.4 of its atom's shortest bond.", "The values with spin–orbit coupling rest on a further run, with no atom moved and the spins started along c. All the others leave it out.", "Moments that are too large can reverse the polarisation's sign, as they do in iron.", "In our tests r²SCAN made most magnetic metals' net moments too large, a few by over half. A weak moment can be several times too large, and even a large one may not be real."], "caution": "Some of these results are doubtful; see the notes after them.", "structure": {"cell": {"a": 6.707}, "sites": [["Hf", "4a", 0, 0, 0], ["Ni", "16e", 0.624, 0.624, 0.624], ["Pt", "4c", 0.25, 0.25, 0.25]], "relaxed_in": "r²SCAN", "starting_structure": "a calculated one from the Open Quantum Materials Database"}, "values": {"magnetic_order": "ferromagnetic", "kind_of_order_is_decided_in_this_method": true, "net_moment_μB_per_formula_unit": 1.27, "magnetisation_T": 0.2, "site_moments_μB": {"Hf": -0.08, "Ni": 0.36, "Pt": 0.11}, "spin_polarisation_at_fermi_level_percent": -44, "with_spin_orbit": {"sizes_of_spin_moments_μB": {"Ni": 0.35}, "net_spin_moment_μB_per_formula_unit": 1.27}, "without_it_on_the_same_k_points": {"sizes_of_spin_moments_μB": {"Ni": 0.37}, "net_spin_moment_μB_per_formula_unit": 1.32}, "list_of_orders": [{"order": "parallel spins", "energy_meV_per_magnetic_atom": 0}, {"order": "spins opposed in 2/3 of the Ni–Ni pairs at 2.39 Å (0.2 μB on Ni)", "energy_meV_per_magnetic_atom": 8.1}, {"order": "no moments", "energy_meV_per_magnetic_atom": 9.1}]}, "ground_state": {"method": "r²SCAN", "program": "dft", "energy_above_hull_meV_per_atom": 0}, "notes_on_the_results": {"notes": ["By their coarse meshes of k-points, the list's energies can be several meV off.", "The polarisation is averaged over about 0.1 eV, and is negative since it favours the minority spin.", "DFT often gives a metal weak moments that the real one lacks, so this one's may not be real.", "This is the lowest state found from nine collinear starts. The list's distances and energies, per Ni, are from rougher runs with fewer k-points, on the structure relaxed from parallel spins. With the two compared states relaxed and with the full k-points, the best other state lies 7.7 meV per Ni higher."]}}